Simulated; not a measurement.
{"formula": "OsTe2", "space_group": "Pa-3", "property": "the band gap in LAK, TASK, mTASK or HLE17, semilocal stand-ins for a hybrid", "method": {"name": "a meta-GGA made for gaps, starting from the crystal as relaxed in r²SCAN", "program": "VASP 6.6.1", "settings": {"functional": "TASK"}, "run_in": "TASK", "in_general": "Each meta-GGA is self-consistent on the ground state's structure and magnetic order, without spin–orbit coupling. In our tests against measured gaps, mean errors for s–p semiconductors and wide-gap insulators were: TASK +0.1 and −0.5 eV, mTASK +0.4 and +0.5, LAK −0.2 and −2.4, HLE17 −0.3 and −1.7, and r²SCAN −0.6 and −2.5. All were low for oxides with empty d shells, and TASK averaged −0.7 in oxides and fluorides. VASP gives the levels, and our own scripts find the band edges. Any check in GPAW calls Libxc through a wrapper of our own for LAK and HLE17, and makes some of its PAW files afresh."}, "values": {"band_gap_in_TASK_in_eV": 0.18, "excess_of_the_least_direct_gap_over_the_band_gap_in_TASK_in_eV": 0.11}, "structure": {"cell": {"a": 6.441}, "sites": [["Os", "4a", 0, 0, 0], ["Te", "8c", 0.3729, 0.3729, 0.3729]], "relaxed_in": "r²SCAN", "starting_structure": "a measured one from the Crystallography Open Database"}, "notes_on_the_results": {"notes": ["Band gap in TASK, by VASP, on the structure that r²SCAN gave: 0.18 eV, indirect, from a point near k = (0.35, 0, 0) to Γ. The least direct gap is 0.29 eV, at Γ. Here k is in the reciprocal axes of the conventional cell.", "Band gap in r²SCAN itself, by our DFT code in the ground state: none, or under 0.05 eV, as the valence and conduction bands touch or nearly do. The valence bands' top is at a point near k = (0.36, 0, 0), and the conduction bands' bottom at Γ."]}, "run_times": {"this_calculation": ["VASP, TASK ground state and band-edge search (12 atoms, 5×5×5 k-mesh): 9.8 min on 16 vCPUs (AMD EPYC)."]}}